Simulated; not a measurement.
{"formula": "Mg14ZnMnO16", "space_group": "Pmmm", "property": "band gap and magnetic moments under pressure", "method": {"name": "r²SCAN+U (U = 1.7 eV on Mn), from cells of slightly less and more volume with the shape and atoms relaxed, at 0 K", "program": "dft", "known_error": "In our tests of r²SCAN on nine mostly stiff crystals without moments, the gap's dE/d ln V was on average 1.0 eV from the measured one and its dE/dP 7 meV per GPa, though a soft crystal's error per GPa can be many times that, and those tests say nothing of a magnet's slopes."}, "notes": ["The remaining notes are on the crystal's structure and ground state.", "In our tests on oxides of divalent Mn or Ni, the gap in r²SCAN with a U was mostly too narrow, by up to 1.8 eV.", "r²SCAN+U can choose the wrong magnetic order, or give one to a crystal that really has none."], "structure": {"cell": {"a": 4.229, "b": 8.45, "c": 8.464}, "sites": [["Mg", "1a", 0, 0, 0], ["Mg", "1e", 0, 0.5, 0], ["Mg", "2o", 0.5, 0.2497, 0], ["Mg", "2p", 0.5, 0.2475, 0.5], ["Mg", "2s", 0.5, 0, 0.2498], ["Mg", "2t", 0.5, 0.5, 0.2479], ["Mg", "4u", 0, 0.2487, 0.2488], ["Zn", "1c", 0, 0, 0.5], ["Mn", "1g", 0, 0.5, 0.5], ["O", "1b", 0.5, 0, 0], ["O", "1d", 0.5, 0, 0.5], ["O", "1f", 0.5, 0.5, 0], ["O", "1h", 0.5, 0.5, 0.5], ["O", "2m", 0, 0.2494, 0], ["O", "2n", 0, 0.2448, 0.5], ["O", "2q", 0, 0, 0.245], ["O", "2r", 0, 0.5, 0.2426], ["O", "4v", 0.5, 0.25, 0.2508]], "relaxed_in": "r²SCAN+U (U = 1.7 eV on Mn)", "starting_structure": "a calculated one from the Materials Project"}, "values": {"gap_slope_with_pressure_meV_per_GPa": 23.6, "gap_slope_with_log_volume_eV": -3.95, "least_direct_gap_slope_with_log_volume_eV": null, "log_moment_slope_with_log_volume": 0.05, "hydrostatic_bulk_modulus_GPa": 167}, "ground_state": {"method": "r²SCAN+U", "program": "dft", "energy_above_hull_meV_per_atom": 13, "band_gap_eV": 3.04, "magnetic_order": "antiferromagnetic"}, "notes_on_the_results": {"notes": ["With 2% less and more volume (steps of 0.02 in ln V), and the shape and atoms relaxed, in the same magnetic order, the pressure changes by +3.49 and −3.21 GPa, which is a bulk modulus of 167 GPa. Each 1% of volume changes a by 0.33%, b by 0.33% and c by 0.34%.", "The r²SCAN+U gap changes by +81 meV when squeezed and by −77 meV when stretched, so dE/d ln V is −3.95 eV and dE/dP is 23.6 meV per GPa.", "The least direct gap is given no slope, since the cell folds the bands of a smaller one.", "The integral of the spin density's size, which is 0.15 μB per atom, changes by −0.10% when squeezed and by +0.09% when stretched, so d ln m/d ln V is 0.05."]}, "run_times": {"this_property": ["r²SCAN+U relaxation in a fixed cell, 6 runs (64 atoms, 96 k-points, spin-polarised): from 53 s (2 steps) to 1.8 min (4 steps) on 16 vCPUs (AMD EPYC), summing to 6.8 min.", "r²SCAN+U single point with band energies, 3 runs (64 atoms, 96 k-points, bands at 40 k-points, spin-polarised): 64 to 87 s each on 16 vCPUs (AMD EPYC), summing to 3.6 min.", "Together these used 2.8 vCPU-hours."]}}